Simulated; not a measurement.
{"formula": "InSiTe3", "space_group": "P-31m", "property": "Seebeck coefficient against doping and temperature", "of": {"carriers": "holes"}, "method": {"name": "Boltzmann equation at a constant relaxation time, on r²SCAN's bands with spin–orbit coupling and without rVV10", "program": "The DFT code and BoltzTraP2 26.3.1", "known_error": "In our tests on 18 doped crystals with gaps under 1 eV in r²SCAN, it missed 76 measured coefficients by 24 μV/K in the median, and nine in ten by under 100."}, "notes": ["BoltzTraP2 interpolated the bands from 239 k-points that symmetry leaves distinct, and misses further points near the edges by about 2 meV.", "Each mass is that of one parabolic band with as many holes and the same conductivity or Seebeck coefficient. Those are of the holes alone, and count the undoped crystal's own among them.", "The values without an axis are for grains of all orientations side by side.", "While one sign of carrier conducts, the coefficient depends on how the relaxation time changes with energy, and not on its length. The second set of values has scattering in proportion to the density of states, which in doped crystals missed measurements by more, nearly always falling short, and sometimes had the wrong sign.", "Doping only moves the Fermi level in the static crystal's bands, which is crude at 10²¹ per cm³. Phonon drag and polarons are left out, and whether the crystal can be so doped or so heated isn't calculated.", "The remaining notes are on the crystal's structure and ground state.", "Without spin–orbit coupling, a narrow gap in r²SCAN+rVV10 of a compound of Sb, Te, Hg or Tl can be too wide as well as too narrow.", "With spin–orbit coupling a gap in r²SCAN+rVV10 is usually too narrow, so it needn't be nearer the real one than the gap without."], "caution": "Some of these results are doubtful; see the notes after them.", "values": {"net_doping_per_cm3": [1e+18, 1e+19, 1e+20, 1e+21], "seebeck_coefficient_microvolt_per_K": {"300 K": [397, 219, 119, 71], "600 K": [496, 392, 230, 113], "900 K": [-73, 306, 300, 144]}, "seebeck_coefficient_with_scattering_by_density_of_states_microvolt_per_K": {"300 K": [306, 122, -1, 2], "600 K": [390, 240, 72, 9], "900 K": [-78, 194, 145, 31]}, "seebeck_coefficient_by_axis_microvolt_per_K": {"a": {"300 K": [394, 215, 112, 64], "600 K": [506, 378, 215, 100], "900 K": [-24, 321, 284, 129]}, "c": {"300 K": [426, 256, 172, 94], "600 K": [446, 472, 302, 150], "900 K": [-190, 257, 359, 181]}}, "conductivity_over_relaxation_time_1e18_per_ohm_m_s": {"300 K": [0.082, 0.77, 5.5, 31], "600 K": [0.056, 0.49, 4.2, 28], "900 K": [0.33, 0.45, 3.2, 24]}, "conductivity_over_relaxation_time_by_axis_1e18_per_ohm_m_s": {"a": {"300 K": [0.11, 1.1, 7.3, 36], "600 K": [0.071, 0.63, 5.2, 31], "900 K": [0.35, 0.52, 3.8, 26]}, "c": {"300 K": [0.021, 0.2, 2.0, 23], "600 K": [0.026, 0.21, 2.1, 22], "900 K": [0.3, 0.31, 2.1, 20]}}, "undoped_seebeck_coefficient_microvolt_per_K": {"300 K": 30, "600 K": -99, "900 K": -134}, "undoped_seebeck_coefficient_with_scattering_by_density_of_states_microvolt_per_K": {"300 K": 570, "600 K": 45, "900 K": -125}, "undoped_seebeck_coefficient_by_axis_microvolt_per_K": {"a": {"300 K": 252, "600 K": 5, "900 K": -87}, "c": {"300 K": -735, "600 K": -371, "900 K": -240}}, "undoped_conductivity_over_relaxation_time_1e18_per_ohm_m_s": {"300 K": 3.8e-05, "600 K": 0.027, "900 K": 0.34}, "undoped_conductivity_over_relaxation_time_by_axis_1e18_per_ohm_m_s": {"a": {"300 K": 4.4e-05, "600 K": 0.029, "900 K": 0.36}, "c": {"300 K": 2.6e-05, "600 K": 0.022, "900 K": 0.32}}, "undoped_carriers_of_each_sign_per_cm3": {"300 K": 240000000000000.0, "600 K": 2.3e+17, "900 K": 3.5e+18}, "fermi_level_below_the_valence_band_top_eV": {"300 K": [-0.05, 0.02, 0.12, 0.26], "600 K": [-0.19, -0.07, 0.06, 0.23], "900 K": [-0.27, -0.2, -0.02, 0.2]}, "conductivity_mass_in_electron_masses": {"300 K": [0.34, 0.37, 0.51, 0.9], "600 K": [0.57, 0.58, 0.67, 1.0], "900 K": [0.83, 0.83, 0.88, 1.2]}, "seebeck_mass_in_electron_masses": {"300 K": [0.47, 0.52, 0.96, 2.5], "600 K": [1.0, 1.1, 1.3, 2.1], "900 K": [1.5, 1.5, 1.6, 1.9]}, "highest_power_factor_over_relaxation_time_1e10_W_per_m_K2_s": {"300 K": 16, "600 K": 37, "900 K": 51}, "doping_at_that_power_factor_per_cm3": {"300 K": 1e+21, "600 K": 8e+20, "900 K": 8e+20}, "seebeck_coefficient_at_that_power_factor_microvolt_per_K": {"300 K": 72, "600 K": 127, "900 K": 159}, "with_a_coefficient_of_at_least_100_microvolt_per_K": {"highest_power_factor_over_relaxation_time_1e10_W_per_m_K2_s": {"300 K": 9.9}, "doping_at_that_power_factor_per_cm3": {"300 K": 2e+20}, "seebeck_coefficient_at_that_power_factor_microvolt_per_K": {"300 K": 100}}, "gap_of_these_bands_eV": 0.56}, "structure": {"cell": {"a": 7.077, "c": 7.213}, "sites": [["In", "2c", "1/3", "2/3", 0], ["Si", "2e", 0, 0, 0.1602], ["Te", "6k", 0.3388, 0, 0.2626]], "relaxed_in": "r²SCAN+rVV10", "starting_structure": "a calculated one from the Materials Project"}, "ground_state": {"method": "r²SCAN+rVV10", "program": "dft", "energy_above_hull_meV_per_atom": 0, "magnetic_order": "none"}, "notes_on_the_results": {"notes": ["The undoped crystal's own electrons and holes change the coefficient by 10 μV/K or more up to 10¹⁸ per cm³ at 600 K and up to 10¹⁹ at 900 K, and the second set's often at heavier doping and lower temperature too. Those values, of which some even have their sign reversed, hang on the gap, and on giving electrons and holes the same relaxation time. r²SCAN usually makes a gap too narrow. HSE06 gives these bands a gap of 0.81 eV.", "The bands have a gap of 0.56 eV, against a gap of 0.67 eV without spin–orbit coupling.", "Within 0.3 eV of their top, the valence bands have maxima at A (one valley), at a point near k = (0.33, 0.33, 0.05) (2 valleys, 0.09 eV lower) and at a point near k = (0.33, 0.33, 0.12) (2 valleys, 0.20 eV lower). Here k is in the reciprocal axes of the conventional cell. Valleys with a barrier of under 15 meV between them count as one.", "The undoped values hang on the gap, and the coefficient above all on the assumption that electrons and holes have the same relaxation time. At 600 K the two sets disagree even in its sign, so the bands alone don't settle it. At 300 K they hold only for a perfect crystal, since a real one's defects can outnumber so few carriers. At 300 K the coefficient can be tens of μV/K off, since the sums count no state over 18 kT from the Fermi level.", "The highest power factor is sought among the dopings of 10¹⁷ to 10²¹ per cm³ that give the coefficient the carriers' own sign, and leave the Fermi level within 0.5 eV of the gap. At 300 K its coefficient is under 100 μV/K in size, so the carriers' own conduction of heat would leave a poor thermoelectric."]}, "run_times": {"this_property": ["r²SCAN single point, 2 runs (10 atoms): 6 s (4×4×4 k-mesh) and 7 s (150 k-points) on 4 vCPUs (AMD EPYC).", "r²SCAN single point with band energies (10 atoms, 81 k-points, bands at 66 k-points): 9 s on 16 vCPUs (Intel Xeon).", "r²SCAN single point with band energies, 3 runs (10 atoms, 81 k-points): from 17 s (bands at 21 k-points) to 24 s (bands at 33 k-points) on 4 vCPUs (Intel Xeon), summing to 61 s.", "r²SCAN+SOC single point with band energies, 4 runs (10 atoms, 4×4×4 k-mesh): from 50 s (bands at 24 k-points) to 4.1 min (bands at 117 k-points) on 16 vCPUs, summing to 7.2 min.", "BoltzTraP2, band interpolation and Boltzmann transport (10 atoms, 7 bands, 239 irreducible k-points): 7 s on 4 vCPUs (Intel Xeon).", "BoltzTraP2, band interpolation and search for valleys (10 atoms, 7 bands, 239 irreducible k-points): 5 s on 4 vCPUs (Intel Xeon).", "Together these used 2.0 vCPU-hours."]}}